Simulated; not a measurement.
{"formula": "MgAl3SiO6(BO3)", "space_group": "Pnma", "property": "effective masses", "method": {"name": "r²SCAN without spin–orbit coupling or phonons, as the bare bands' conductivity masses, averaged over each edge's carriers at 300 K", "program": "The DFT code and BoltzTraP2 26.3.1", "known_error": "We have no test on bands as narrow as its holes', whose masses depend strongly on the functional, and whose real carriers often hop as small polarons, while in our tests the electrons' masses of 12 semiconductors were 8% off HSE06's."}, "notes": ["A carrier's mass is the harmonic mean over directions.", "The distance to the next band is the least at one k-point, among the states within 0.1 eV of the edge.", "A density-of-states mass gives the effective density of states at 300 K, and can lie under the conductivity mass where a band isn't parabolic.", "The remaining notes are on the crystal's structure and ground state.", "The gap in r²SCAN is typically 20 to 30% too narrow, by our tests."], "structure": {"cell": {"a": 10.966, "b": 5.762, "c": 10.337}, "sites": [["Mg", "4c", 0.2186, 0.25, 0.0923], ["Al", "4a", 0, 0, 0], ["Al", "4b", 0, 0, 0.5], ["Al", "4c", 0.4476, 0.25, 0.2262], ["Si", "4c", 0.2632, 0.25, 0.4338], ["B", "4c", 0.4992, 0.25, 0.7511], ["O", "4c", 0.0031, 0.25, 0.8789], ["O", "4c", 0.0224, 0.25, 0.1187], ["O", "4c", 0.1197, 0.25, 0.4746], ["O", "4c", 0.2877, 0.25, 0.2752], ["O", "4c", 0.3995, 0.25, 0.047], ["O", "8d", 0.0015, 0.5452, 0.3193], ["O", "8d", 0.1709, 0.5222, 0.9925]], "relaxed_in": "r²SCAN", "starting_structure": "a calculated one from the Materials Project"}, "values": {"electron_mass_mₑ": 0.51, "electron_masses_by_direction_mₑ": {"along a": 0.49, "along c": 0.52, "along b": 0.54}, "electron_density_of_states_mass_mₑ": 0.51, "effective_density_of_conduction_states_at_300_K_per_cm3": 9.1e+18, "conduction_bottom_at": "Γ", "distance_to_the_next_conduction_band_eV": 1.22, "hole_mass_mₑ": 5.6, "hole_masses_by_direction_mₑ": {"along b": 2.7, "along a": 12, "along c": 12}, "hole_density_of_states_mass_mₑ": 5.0, "effective_density_of_valence_states_at_300_K_per_cm3": 2.8e+20, "valence_top_at": "Γ", "distance_to_the_next_valence_band_eV": 0.0}, "ground_state": {"method": "r²SCAN", "program": "dft", "energy_above_hull_meV_per_atom": 0, "magnetic_order": "none"}, "run_times": {"this_property": ["r²SCAN single point with band energies, 5 runs (60 atoms, 16 k-points): from 15 s (bands at 24 k-points) to 76 s (bands at 320 k-points) on 16 vCPUs (AMD EPYC), summing to 4.0 min.", "BoltzTraP2, band interpolation and Boltzmann transport (60 atoms, 8 bands, 186 irreducible k-points): 3 s on 4 vCPUs (AMD EPYC).", "Together these used 64 vCPU-minutes."]}}